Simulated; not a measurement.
{"formula": "Sr3Zr2O7", "space_group": "I4/mmm", "property": "surface energy and band edges", "of": {"face": "(0 0 1)", "termination": "O, with Sr at 0.27 Å beneath it as cut"}, "method": {"name": "r²SCAN on a slab, with HSE06 for the band edges that are marked so", "program": "dft", "known_error": "In our tests on ten faces, ionisation energies were on average 0.4 eV off in HSE06 and 0.8 in r²SCAN, and up to 1.1 and 1.7 too low (MgO), and seven faces' affinities 0.3 and 0.4 eV off on average, and up to 0.9 and 1.2; the surface energy is untested."}, "notes": ["The cut breaks 11.7 Sr–O (2.40 Å) bonds per nm², for the two new faces together.", "The slab is bare and stoichiometric. A learned potential (PET-OMat) chose its cut and starting positions, from which r²SCAN relaxed it, with its middle held. A reconstruction may have been missed.", "The remaining notes are on the crystal's structure and ground state.", "The gap in r²SCAN is typically 20 to 30% too narrow, by our tests."], "caution": "Some of these results are doubtful; see the notes after them.", "structure": {"cell": {"a": 4.138, "c": 20.958}, "sites": [["Sr", "2a", 0, 0, 0], ["Sr", "4e", 0, 0, 0.1863], ["Zr", "4e", 0, 0, 0.3999], ["O", "2b", 0, 0, 0.5], ["O", "4e", 0, 0, 0.3007], ["O", "8g", 0, 0.5, 0.0982]], "relaxed_in": "r²SCAN", "starting_structure": "a calculated one from the Materials Project", "slab": {"atoms": 24, "thickness_A": 21.0, "surface_cell": {"a": 4.14, "b": 4.14, "gamma": 90.0}}}, "values": {"surface_energy_J_per_m2": 0.91, "ionisation_energy_eV": 4.51, "electron_affinity_eV": 0.72, "ionisation_energy_hse06_eV": 5.16, "electron_affinity_hse06_eV": 0.41, "gap_at_face_eV": 3.79, "tensile_surface_stress_averaged_over_directions_N_per_m": 0.8, "outer_atoms_move_out_from_slab_middle_A": {"O": -0.03}}, "ground_state": {"method": "r²SCAN", "program": "dft", "energy_above_hull_meV_per_atom": 37, "magnetic_order": "none"}, "notes_on_the_results": {"notes": ["The surface stress isn't converged with thickness: a thinner slab gives 0.5 N/m.", "The remaining notes are on the crystal's structure and ground state.", "Another structure of this formula, one built by analogy in space group Ccce, lies 21 meV per atom below the crystal."]}, "run_times": {"this_property": ["The learned potential PET-OMat, first guess at the structure, which DFT may not use (12 atoms): 13 s on 4 vCPUs (Intel Xeon).", "The learned potential PET-OMat, screening and relaxations of candidate slabs, 4 runs (at most 128 atoms): from 90 s (1 face) to 12 min (14 faces) on 16 vCPUs (AMD EPYC), summing to 19 min.", "r²SCAN relaxation in a fixed cell, 4 runs (cell with vacuum): from 29 s (12 atoms, 16 k-points, 6 steps) to 98 s (48 atoms, 9 k-points, 5 steps) on 4 vCPUs, summing to 4.2 min.", "r²SCAN single point, 7 runs: from 8 s (12 atoms, 75 k-points) to 59 s (48 atoms, 8 k-points, cell with vacuum) on 4 vCPUs, summing to 3.0 min.", "r²SCAN single point with band energies, 2 runs: 3 s (12 atoms, 49 k-points, bands at 1 k-point) and 1.9 min (24 atoms, 25 k-points, bands at 34 k-points, cell with vacuum) on 4 vCPUs.", "HSE06 single point with band energies (12 atoms, 49 k-points, bands at 2 k-points): 10 s on 16 vCPUs (AMD EPYC).", "r²SCAN single point, 4 runs: from 7 s (12 atoms, 9 k-points, cell with vacuum) to 24 s (60 atoms, 3 k-points, cell with vacuum) on 4 vCPUs (AMD EPYC), summing to 61 s.", "r²SCAN single point, 9 runs: from 18 s (48 atoms, 9 k-points, cell with vacuum) to 9.5 min (120 atoms, 35 k-points, cell with vacuum) on 16 vCPUs (AMD EPYC), summing to 19 min.", "HSE06 single point, 3 runs (cell with vacuum): from 11 s (12 atoms, 9 k-points) to 1.7 min (48 atoms, 9 k-points) on 16 vCPUs (AMD EPYC), summing to 2.5 min.", "r²SCAN relaxation in a fixed cell, 2 runs (cell with vacuum): 49 s (72 atoms, 9 k-points, 8 steps) and 49 s (96 atoms, 4 k-points, 9 steps) on 16 vCPUs (AMD EPYC).", "r²SCAN single point with band energies, 2 runs (cell with vacuum): 77 s (96 atoms, 5 k-points, bands at 15 k-points) and 1.8 min (72 atoms, 8 k-points, bands at 18 k-points) on 16 vCPUs (AMD EPYC).", "Together these used 13 vCPU-hours.", "These runs were for 5 cuts of its faces together."]}}